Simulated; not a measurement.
{"formula": "FrRb2At3", "space_group": "P-3m1", "property": "effective masses", "method": {"name": "r²SCAN+rVV10 without spin–orbit coupling or phonons, as the bare bands' conductivity masses, averaged over each edge's carriers at 300 K", "program": "The DFT code and BoltzTraP2 26.3.1", "known_error": "Without spin–orbit coupling, masses in compounds of Tl, Pb, Bi, Po or At can be far off, and in our tests on two lead chalcogenides were about four times the measured ones or more."}, "notes": ["A carrier's mass is the harmonic mean over directions.", "The distance to the next band is the least at one k-point, among the states within 0.1 eV of the edge.", "Spin–orbit coupling on its heavy atoms can change the masses markedly.", "The remaining notes are on the crystal's structure and ground state.", "Nearly all the compounds of At and Fr from which the hull is built are copies of like elements' compounds, so a missing competing phase is likelier than usual.", "Spin–orbit coupling, left out unless a result names it, is strong in At. In our r²SCAN tests it raised four astatides' formation energies by 0.2 eV per At atom, lowered KAtF₄'s by as much, and narrowed the astatides' gaps by up to 0.9 eV.", "The gap in r²SCAN+rVV10 is typically 20 to 30% too narrow, by our tests.", "With spin–orbit coupling a gap in r²SCAN+rVV10 is usually too narrow, so it needn't be nearer the real one than the gap without."], "values": {"electron_mass_mₑ": 0.29, "electron_masses_by_direction_mₑ": {"in the ab plane": 0.29, "along c": 0.28}, "electron_density_of_states_mass_mₑ": 0.28, "effective_density_of_conduction_states_at_300_K_per_cm3": 3.7e+18, "conduction_bottom_at": "Γ", "distance_to_the_next_conduction_band_eV": 1.32, "hole_mass_mₑ": 2.5, "hole_masses_by_direction_mₑ": {"in the ab plane": 2.4, "along c": 2.7}, "hole_density_of_states_mass_mₑ": 3.6, "effective_density_of_valence_states_at_300_K_per_cm3": 1.7e+20, "valence_top_at": "Γ", "distance_to_the_next_valence_band_eV": 0.0}, "structure": {"cell": {"a": 5.381, "c": 13.306}, "sites": [["Fr", "1a", 0, 0, 0], ["Rb", "2d", "1/3", "2/3", 0.3422], ["At", "1b", 0, 0, 0.5], ["At", "2d", "1/3", "2/3", 0.8152]], "relaxed_in": "r²SCAN+rVV10", "starting_structure": "a guess, made by putting other elements into another crystal's structure, with its cell estimated from like compounds, by learned potentials and a fit to DFT's volumes"}, "ground_state": {"method": "r²SCAN+rVV10", "program": "dft", "energy_above_hull_meV_per_atom": 23, "magnetic_order": "none"}, "run_times": {"this_property": ["r²SCAN+rVV10 single point with band energies, 2 runs (6 atoms, 36 k-points): 29 s (bands at 42 k-points) and 30 s (bands at 31 k-points) on 4 vCPUs (Intel Xeon).", "r²SCAN+rVV10 single point with band energies, 4 runs (6 atoms, 36 k-points): from 19 s (bands at 107 k-points) to 54 s (bands at 320 k-points) on 16 vCPUs (Intel Xeon), summing to 2.1 min.", "BoltzTraP2, band interpolation and Boltzmann transport (6 atoms, 9 bands, 337 irreducible k-points): 22 s on 4 vCPUs (Intel Xeon).", "Together these used 39 vCPU-minutes."]}}